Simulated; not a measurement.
{"formula": "Y2SiO4(CO3)", "space_group": "P-1", "property": "phonon spectrum", "method": {"name": "harmonic phonons by finite displacements in r²SCAN", "program": "The DFT code for the forces and phonopy 4.13 for the interpolation, with our own scripts for the force constants and sums", "known_error": "In our tests of r²SCAN on insulators without moments, the highest optical frequency at Γ, without any longitudinal shift, was typically 1.3% from the measured one (91 crystals) and the entropy at 298 K 1.2% (62), with nine in ten within about 6 and 4%, but one soft polar mode was 30% too low."}, "notes": ["The force constants are from frozen waves at 8 distinct wavevectors, on a superlattice that is at least 12 Å across.", "The LO–TO splitting is from Born charges and ε∞ found by perturbation theory with r²SCAN.", "The optical frequencies at Γ are without the shift of the longitudinal modes.", "The sums over the modes are given whether or not the crystal survives to each temperature, and leave out anharmonicity and thermal expansion.", "An instability between the calculated wavevectors could be missed, as could a weak one to a uniform strain.", "The Debye temperature is that of a Debye spectrum with the same mean frequency, and can lie far from the usual one, which rests on the sound waves.", "The dispersion's lines are in the reciprocal axes of the conventional cell, and run from Γ up to the wave that doubles the primitive cell. A point with * is interpolated, which is least sure for the lowest branches, and can make a real mode imaginary. At ζ = 0 the longitudinal modes have their shift for that direction.", "Wavevectors q are in the reciprocal axes of the conventional cell.", "The remaining notes are on the crystal's structure and ground state.", "The gap in r²SCAN is typically 20 to 30% too narrow, by our tests."], "values": {"has_imaginary_modes": false, "highest_frequency_cm-1": 1547, "optical_frequencies_at_gamma_cm-1": [81, 94, 120, 128, 152, 166, 169, 178, 191, 191, 197, 206, 213, 225, 229, 229, 238, 241, 243, 265, 266, 271, 282, 285, 291, 316, 316, 324, 326, 329, 351, 352, 354, 412, 419, 439, 462, 502, 526, 526, 543, 553, 572, 689, 694, 725, 727, 828, 838, 842, 846, 873, 882, 927, 933, 944, 977, 1109, 1113, 1404, 1451, 1472, 1480], "highest_longitudinal_frequency_at_gamma_cm-1": 1547, "frequencies_at_zone_boundary_cm-1": {"q = (0, 0, 1/2)": [56, 84, 93, 105, 114, 127, 150, 158, 164, 167, 171, 181, 190, 190, 209, 213, 220, 223, 233, 242, 244, 252, 265, 267, 275, 281, 294, 295, 311, 316, 318, 333, 338, 345, 359, 360, 419, 431, 435, 456, 522, 522, 539, 547, 561, 564, 690, 695, 726, 726, 832, 840, 844, 862, 878, 886, 931, 934, 967, 1002, 1110, 1112, 1422, 1431, 1485, 1487], "q = (0, 1/2, 0)": [69, 75, 79, 97, 113, 140, 146, 153, 172, 174, 186, 190, 194, 208, 212, 223, 224, 234, 235, 243, 256, 256, 271, 277, 280, 282, 283, 290, 298, 311, 327, 332, 338, 346, 363, 378, 416, 417, 418, 461, 508, 526, 538, 540, 549, 581, 688, 694, 725, 725, 837, 838, 843, 852, 876, 883, 931, 935, 962, 1000, 1110, 1113, 1408, 1456, 1487, 1530], "q = (1/2, 0, 1/2)": [77, 92, 108, 109, 122, 123, 141, 143, 168, 173, 181, 190, 197, 203, 215, 222, 224, 226, 230, 242, 245, 264, 267, 269, 280, 281, 294, 294, 299, 322, 325, 328, 336, 353, 357, 364, 414, 419, 437, 444, 504, 520, 532, 547, 564, 586, 688, 693, 725, 726, 826, 839, 849, 852, 881, 897, 929, 944, 972, 980, 1110, 1112, 1407, 1432, 1493, 1506], "q = (1/2, 0, 0)": [85, 91, 102, 105, 117, 126, 151, 163, 172, 180, 187, 193, 195, 203, 214, 216, 218, 227, 231, 232, 246, 248, 258, 261, 286, 288, 291, 301, 308, 318, 322, 326, 343, 349, 355, 370, 408, 429, 439, 443, 519, 522, 525, 544, 563, 577, 689, 694, 726, 727, 822, 841, 846, 848, 880, 887, 925, 957, 960, 995, 1111, 1112, 1410, 1419, 1511, 1530], "q = (0, 1/2, 1/2)": [96, 98, 118, 119, 127, 144, 148, 152, 167, 174, 176, 183, 201, 202, 213, 214, 219, 228, 229, 249, 250, 255, 259, 275, 280, 286, 287, 298, 301, 311, 326, 329, 339, 343, 368, 375, 403, 413, 440, 450, 495, 533, 543, 547, 551, 575, 689, 693, 725, 725, 831, 837, 844, 855, 881, 883, 929, 936, 948, 1023, 1111, 1112, 1429, 1445, 1467, 1505], "q = (1/2, 1/2, 0)": [99, 109, 114, 130, 132, 145, 157, 168, 172, 179, 184, 184, 199, 200, 206, 222, 222, 232, 239, 240, 251, 263, 272, 274, 276, 287, 288, 297, 303, 317, 324, 326, 332, 353, 359, 389, 396, 424, 435, 436, 500, 516, 543, 547, 558, 574, 690, 694, 723, 724, 828, 842, 843, 847, 882, 887, 920, 944, 956, 1004, 1111, 1112, 1412, 1439, 1492, 1539], "q = (1/2, 1/2, 1/2)": [104, 106, 120, 130, 131, 136, 143, 160, 174, 176, 183, 183, 201, 202, 211, 218, 223, 229, 234, 238, 249, 264, 267, 274, 284, 287, 294, 298, 304, 322, 324, 332, 337, 350, 368, 378, 401, 418, 418, 434, 510, 523, 532, 548, 552, 590, 687, 695, 724, 725, 826, 837, 847, 852, 881, 895, 922, 951, 952, 988, 1110, 1113, 1412, 1449, 1498, 1501]}, "dispersion_cm-1": {"(ζ, 0, 0)": {"ζ = 0": [0, 0, 0, 81, 96, 120, 128, 153, 168, 169, 178, 191, 197, 197, 206, 217, 226, 229, 229, 241, 242, 243, 266, 269, 276, 285, 291, 316, 316, 323, 324, 327, 351, 351, 352, 384, 412, 419, 440, 463, 505, 526, 530, 543, 572, 573, 689, 694, 725, 727, 828, 838, 842, 847, 875, 882, 933, 938, 977, 995, 1109, 1113, 1404, 1456, 1480, 1536], "ζ = 1/4*": [50, 60, 88, 100, 116, 127, 130, 150, 168, 172, 183, 194, 196, 205, 208, 213, 218, 226, 228, 233, 243, 249, 258, 272, 279, 286, 292, 312, 315, 319, 323, 325, 346, 354, 362, 369, 412, 419, 441, 454, 510, 523, 529, 545, 564, 578, 688, 694, 727, 727, 825, 841, 843, 847, 877, 885, 927, 946, 971, 995, 1109, 1113, 1405, 1436, 1497, 1535], "ζ = 1/2": [85, 91, 102, 105, 117, 126, 151, 163, 172, 180, 187, 193, 195, 203, 214, 216, 218, 227, 231, 232, 246, 248, 258, 261, 286, 288, 291, 301, 308, 318, 322, 326, 343, 349, 355, 370, 408, 429, 439, 443, 519, 522, 525, 544, 563, 577, 689, 694, 726, 727, 822, 841, 846, 848, 880, 887, 925, 957, 960, 995, 1111, 1112, 1410, 1419, 1511, 1530]}, "(0, ζ, 0)": {"ζ = 0": [0, 0, 0, 81, 102, 120, 128, 153, 168, 169, 178, 191, 192, 197, 206, 213, 226, 229, 237, 241, 243, 258, 266, 268, 272, 285, 291, 301, 316, 318, 324, 328, 349, 351, 352, 390, 412, 419, 439, 462, 518, 526, 535, 543, 554, 572, 689, 694, 725, 727, 838, 839, 846, 847, 875, 882, 933, 933, 977, 984, 1110, 1113, 1404, 1466, 1480, 1529], "ζ = 1/4*": [41, 46, 89, 91, 97, 124, 141, 150, 168, 171, 184, 191, 194, 201, 211, 215, 222, 234, 241, 243, 250, 256, 268, 271, 277, 280, 286, 296, 309, 314, 327, 329, 338, 354, 368, 374, 414, 418, 433, 461, 510, 525, 538, 541, 552, 577, 688, 694, 725, 726, 837, 839, 844, 850, 876, 883, 932, 934, 967, 994, 1110, 1113, 1406, 1460, 1484, 1530], "ζ = 1/2": [69, 75, 79, 97, 113, 140, 146, 153, 172, 174, 186, 190, 194, 208, 212, 223, 224, 234, 235, 243, 256, 256, 271, 277, 280, 282, 283, 290, 298, 311, 327, 332, 338, 346, 363, 378, 416, 417, 418, 461, 508, 526, 538, 540, 549, 581, 688, 694, 725, 725, 837, 838, 843, 852, 876, 883, 931, 935, 962, 1000, 1110, 1113, 1408, 1456, 1487, 1530]}, "(0, 0, ζ)": {"ζ = 0": [0, 0, 0, 81, 94, 120, 128, 154, 167, 169, 178, 191, 197, 197, 206, 214, 225, 229, 235, 241, 243, 252, 266, 266, 279, 285, 291, 314, 316, 317, 324, 326, 351, 351, 352, 365, 412, 419, 442, 462, 509, 526, 543, 549, 555, 572, 689, 694, 725, 727, 836, 838, 847, 857, 882, 884, 929, 933, 977, 991, 1110, 1113, 1404, 1465, 1479, 1480], "ζ = 1/4*": [39, 58, 84, 93, 104, 121, 138, 150, 158, 167, 177, 182, 189, 198, 211, 217, 223, 229, 234, 240, 242, 258, 259, 268, 280, 283, 290, 299, 315, 318, 322, 330, 345, 353, 354, 360, 417, 421, 442, 458, 515, 526, 538, 551, 557, 569, 689, 694, 726, 727, 834, 840, 845, 860, 880, 885, 928, 935, 970, 997, 1110, 1112, 1409, 1450, 1481, 1486], "ζ = 1/2": [56, 84, 93, 105, 114, 127, 150, 158, 164, 167, 171, 181, 190, 190, 209, 213, 220, 223, 233, 242, 244, 252, 265, 267, 275, 281, 294, 295, 311, 316, 318, 333, 338, 345, 359, 360, 419, 431, 435, 456, 522, 522, 539, 547, 561, 564, 690, 695, 726, 726, 832, 840, 844, 862, 878, 886, 931, 934, 967, 1002, 1110, 1112, 1422, 1431, 1485, 1487]}}, "density_of_states": {"bin_width_cm-1": 100, "percent_of_modes": [3, 17, 22, 13, 6, 9, 3, 3, 9, 5, 1, 3, 0, 0, 5, 1]}, "mean_frequency_cm-1": 502, "mean_frequency_by_element_cm-1": {"Y": 186, "Si": 593, "C": 1017, "O": 505}, "debye_temperature_of_the_mean_frequency_K": 963, "widest_gap_cm-1": 290, "branch_groups": [{"branches": 40, "range_cm-1": [0, 464], "kinetic_energy_percent": {"O": 62, "Y": 30}}, {"branches": 6, "range_cm-1": [495, 590], "kinetic_energy_percent": {"O": 78, "Si": 19}}, {"branches": 2, "range_cm-1": [687, 697], "kinetic_energy_percent": {"O": 91}}, {"branches": 2, "range_cm-1": [723, 728], "kinetic_energy_percent": {"O": 92}}, {"branches": 4, "range_cm-1": [822, 862], "kinetic_energy_percent": {"O": 49, "C": 37, "Si": 14}}, {"branches": 6, "range_cm-1": [873, 1023], "kinetic_energy_percent": {"O": 67, "Si": 32}}, {"branches": 2, "range_cm-1": [1109, 1113], "kinetic_energy_percent": {"O": 99}}, {"branches": 4, "range_cm-1": [1403, 1547], "kinetic_energy_percent": {"C": 73, "O": 27}}], "zero_point_energy_meV_per_atom": 93.3, "vibrational_free_energy_meV_per_atom": {"50 K": 93, "100 K": 92, "200 K": 85, "298 K": 72, "600 K": 0, "1000 K": -146}, "vibrational_entropy_J_per_K_mol_atoms": {"50 K": 0.7, "100 K": 3.4, "200 K": 10.0, "298 K": 15.8, "600 K": 29.2, "1000 K": 40.7}, "isochoric_heat_capacity_J_per_K_mol_atoms": {"50 K": 1.9, "100 K": 6.4, "200 K": 12.7, "298 K": 16.3, "600 K": 21.4, "1000 K": 23.4}, "isochoric_specific_heat_at_298_K_J_per_g_K": 0.544, "mean_on_site_force_constant_N_per_m": {"Y": 226, "Si": 734, "C": 896, "O": 336}, "rms_displacement_along_one_axis_at_298_K_Å": {"Y": 0.068, "Si": 0.06, "C": 0.07, "O": 0.083}, "rms_displacement_along_one_axis_at_0_K_Å": {"Y": 0.035, "Si": 0.039, "C": 0.049, "O": 0.056}, "rms_displacement_by_axis_at_298_K_Å": {"Y": {"a": 0.067, "b": 0.073, "c": 0.065}, "Si": {"a": 0.058, "b": 0.06, "c": 0.062}, "C": {"a": 0.07, "b": 0.07, "c": 0.072}, "O": {"a": 0.08, "b": 0.085, "c": 0.086}}}, "structure": {"cell": {"a": 6.464, "b": 6.579, "c": 6.654, "alpha": 95.62, "beta": 116.35, "gamma": 92.57}, "sites": [["Y", "2i", 0.2437, 0.3317, 0.3113], ["Y", "2i", 0.2489, 0.0858, 0.7983], ["Si", "2i", 0.2365, 0.842, 0.2587], ["C", "2i", 0.3054, 0.5891, 0.7666], ["O", "2i", 0.0204, 0.2483, 0.9377], ["O", "2i", 0.1567, 0.7159, 0.75], ["O", "2i", 0.1679, 0.0161, 0.4114], ["O", "2i", 0.2348, 0.4031, 0.6653], ["O", "2i", 0.3727, 0.6679, 0.4072], ["O", "2i", 0.3862, 0.9667, 0.1591], ["O", "2i", 0.4774, 0.3538, 0.122]], "relaxed_in": "r²SCAN", "starting_structure": "a measured one from the Crystallography Open Database"}, "ground_state": {"method": "r²SCAN", "program": "dft", "energy_above_hull_meV_per_atom": 0, "magnetic_order": "none"}, "notes_on_the_results": {"notes": ["The zone's boundary is listed only where a wave doubles the cell. The softest mode there has 64% of its kinetic energy on Y and 28% on O. Y moves furthest."]}, "run_times": {"this_property": ["r²SCAN single point, 298 runs: from 8 s (22 atoms, 4×4×4 k-mesh) to 34 s (44 atoms, 32 k-points) on 16 vCPUs (AMD EPYC), summing to 96 min.", "r²SCAN DFPT permittivity and Born charges with their ground state (22 atoms, 48 k-points, further k-points of its own for the field's response): 15 s on 16 vCPUs (AMD EPYC).", "phonopy, phonon spectrum and thermal properties from given force constants (22 atoms): 37 s on 4 vCPUs (Intel Xeon).", "phonopy, phonon density of states from given force constants (22 atoms): 14 s on 4 vCPUs (Intel Xeon).", "phonopy, phonon dispersion from given force constants (22 atoms): 2 s on 4 vCPUs (Intel Xeon).", "Together these used 26 vCPU-hours."]}}